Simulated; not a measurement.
{"formula": "BaCuScS3", "space_group": "Cmcm", "property": "point defect", "of": {"defect": "La on Ba's site"}, "method": {"name": "r²SCAN supercell at one k-point, searched from several starting structures in PBEsol, corrected for its size, and set against HSE06's band edges", "program": "VASP 6.6.1, with our DFT code for the band edges and the permittivity, and pydefect 0.10.1 for the correction", "known_error": "Twenty donors' levels were 0.15 eV from measured ones on average, but the seven deeper than 0.1 eV were 0.4 off and the worst 1.4; formation energies were 0.5 eV off for Schottky and Frenkel pairs, nearly all in halides, and a like calculation of neutral oxygen vacancies was 0.8 eV off."}, "notes": ["Charges from +1 to −1 were calculated, in a supercell of 60 atoms whose images lie 9.8 Å apart. There, at one mean-value k-point, away from Γ, VASP relaxed ten defect structures with PBEsol, and then, with r²SCAN, the best at each charge that the defect held. A relaxation stops, often at its first step in the second functional, once it is predicted to gain under 4 meV more in the first or 8 meV in the second, and that gain is counted. One that runs out of steps may have up to 50 meV left. The size correction (after Kumagai and Oba) uses a static permittivity of 13.6 to 19.8 by axis.", "Only the nearest neighbours are listed, so longer bonds may be left out.", "The remaining notes are on the crystal's structure and ground state.", "r²SCAN puts Cu's and Ag's filled d levels too high, so such a compound's gap is typically 0.6 to 1.1 eV too narrow, and can close."], "caution": "Some of these results are doubtful; see the notes after them.", "structure": {"cell": {"a": 3.894, "b": 13.446, "c": 9.804}, "sites": [["Ba", "4c", 0, 0.256, 0.25], ["Cu", "4c", 0, 0.5329, 0.25], ["Sc", "4a", 0, 0, 0], ["S", "4c", 0, 0.9375, 0.25], ["S", "8f", 0, 0.3732, 0.5544]], "relaxed_in": "r²SCAN", "starting_structure": "a calculated one from the Materials Project"}, "values": {"host_band_gap_eV": 1.77, "stable_charges": [1, 0], "transition_levels": [{"charges": "+1/0", "above_valence_band_eV": 1.74, "below_conduction_band_eV": 0.03, "kind": "shallow donor"}], "formation_energy_with_fermi_level_at_valence_band_top_eV": {"+1": -0.73, "0": 1.01}, "formation_energy_with_fermi_level_in_mid_gap_eV": 0.16, "growth_for_these_energies": {"favours_the_defect": "most", "chemical_potentials_from_elements_at_0_K_eV": {"La": -4.09, "Ba": -3.49}, "in_equilibrium_with": ["elemental Cu", "solid LaScS₃ from the Materials Project"]}}, "ground_state": {"method": "r²SCAN", "program": "our DFT code", "energy_above_hull_meV_per_atom": 0, "magnetic_order": "none"}, "notes_on_the_results": {"notes": ["Aligned by the mean electrostatic potential, HSE06's valence-band top lies 0.56 eV below r²SCAN's, and its conduction-band bottom 0.15 eV above r²SCAN's, whose gap is 1.06 eV with the supercell's settings. Unless it is said below, a deep level stays put while those edges move, so its depth changes by that edge's shift.", "The level (+1/0) is shallow: no deeper state of its electron was found by a search that began in PBEsol, and a hydrogen-like model with a calculated band mass of 0.7 free-electron masses binds it by roughly 0.032 eV.", "At a charge of +1, it has 8 S at 3.02 to 3.35 Å and 3 Cu at 3.50 to 3.69 Å, where Ba had 8 S at 3.12 to 3.38 Å and 3 Cu at 3.58 to 3.72 Å.", "Where La has a partly filled d or f shell, its levels are less sure, since r²SCAN misplaces such a shell. At a charge of −1 the extra electrons spread widely from each of the search's usual starting structures that settled in PBEsol, whose conduction band lies too low. So four distorted starting structures were relaxed again at a k-point where that band lies 0.35 eV higher. None gave a settled structure with those electrons localised in the gap. A DX centre isn't ruled out.", "With the Fermi level less than 0.73 eV above the valence-band top its energy is below zero, so it would form until it had pushed the Fermi level back."]}, "run_times": {"this_property": ["Our DFT code, r²SCAN single point (12 atoms, 48 k-points): 8 s on 4 vCPUs (AMD EPYC).", "Our DFT code, HSE06 single point with band energies (12 atoms, 81 k-points, bands at 1 k-point): 2.0 min on 16 vCPUs (AMD EPYC).", "Our DFT code, r²SCAN single point with band energies (12 atoms, 96 k-points, bands at 4 k-points): 14 s on 4 vCPUs (AMD EPYC).", "Our DFT code, r²SCAN DFPT Γ-point phonons, permittivity and Born charges with their ground state (12 atoms, 96 k-points, further k-points of its own for the field's response): 51 s on 16 vCPUs (AMD EPYC).", "pydefect, finite-size charge corrections, 9 runs: 2 to 3 s each on 4 vCPUs, summing to 19 s.", "Its runs, timed or not, include those on the perfect crystal, and any on an element, but not those behind its hull of competing phases."]}}